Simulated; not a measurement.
{"formula": "Mg2GeS4", "space_group": "Pnma", "property": "point defect", "of": {"defect": "S vacancy", "site": ["S", "8d", 0.167, 0.5179, 0.2492]}, "method": {"name": "DD-RSH-CAM supercell at one k-point, with the atoms held where r²SCAN left them after a search in PBEsol, and corrected for its size", "program": "VASP 6.6.1, with our DFT code for the band gap and the permittivities, and pydefect 0.10.1 for the correction", "known_error": "Seven anion vacancies' levels were 0.2 eV from measured ones on average."}, "notes": ["Charges from +2 to 0 were calculated, in a supercell of 56 atoms whose images lie 9.6 Å apart. There, at one mean-value k-point, away from Γ, VASP relaxed nine defect structures with PBEsol, and then, with r²SCAN, the best at each charge that the defect held. A relaxation stops, often at its first step in the second functional, once it is predicted to gain under 4 meV more in the first or 8 meV in the second, and that gain is counted. One that runs out of steps may have up to 50 meV left. The size correction (after Kumagai and Oba) uses a static permittivity of 8.8 to 10.0 by axis. Of three sites it is on the one that is lowest at a charge of +2, by 0.13 and 0.37 eV in PBEsol. Its other charges were started only there, and on another site its levels may differ.", "The remaining notes are on the crystal's structure and ground state.", "The gap in r²SCAN is typically 20 to 30% too narrow, by our tests."], "caution": "Some of these results are doubtful; see the notes after them.", "structure": {"cell": {"a": 12.83, "b": 7.463, "c": 6.024}, "sites": [["Mg", "4a", 0, 0, 0], ["Mg", "4c", 0.2307, 0.25, 0.4957], ["Ge", "4c", 0.4107, 0.25, 0.913], ["S", "4c", 0.0685, 0.25, 0.744], ["S", "4c", 0.4075, 0.25, 0.2763], ["S", "8d", 0.167, 0.5179, 0.2492]], "relaxed_in": "r²SCAN", "starting_structure": "a calculated one from the Materials Project"}, "values": {"host_band_gap_eV": 4.26, "stable_charges": [2, 1, 0], "further_charges_may_be_stable": true, "transition_levels": [{"charges": "+2/+1", "above_valence_band_eV": 1.57, "below_conduction_band_eV": 2.69}, {"charges": "+1/0", "above_valence_band_eV": 1.7, "below_conduction_band_eV": 2.56}]}, "ground_state": {"method": "r²SCAN", "program": "our DFT code", "energy_above_hull_meV_per_atom": 0, "magnetic_order": "none"}, "notes_on_the_results": {"notes": ["VASP then ran DD-RSH-CAM on three of the defect's structures and on the perfect cell, with the atoms held. Those are the states that were stable in r²SCAN or might become so, and the hybrid hasn't tested any other charge. The valence-band top is the perfect cell's highest level, moved by r²SCAN's step from its k-point to the true top, and the gap of 4.3 eV is DD-RSH-CAM's by our DFT code. DD-RSH-CAM's share of exact exchange falls from 100% at short range to 20% at long range, which is the inverse of the crystal's electronic permittivity, and is half way between at 0.4 Å.", "As the Fermi level rises through the gap, the defect's charge seems to go from +2 to +1, then 0. (+2/+1) lies 1.57 eV above the valence-band top and 2.69 eV below the conduction-band bottom. (+1/0) lies 1.70 eV above the valence-band top and 2.56 eV below the conduction-band bottom. No negative state was found to be stable in the gap.", "Counting from the valence-band top, the study from r²SCAN's energies, in HSE06's gap of 3.5 eV, has (+2/+1) at 1.08 eV; (+1/0) at 1.21 eV. That puts (+2/+1) 2.42 eV and (+1/0) 2.29 eV below HSE06's conduction-band bottom.", "At a charge of +2, its nearest Ge (at first 2.23 Å away) moves about 0.65 Å outwards, and its 3 nearest Mg (at first 2.62 to 2.66 Å away) move about 0.3 Å outwards. At a charge of +1, with one unpaired electron and 48% of the atoms' spin on one Ge, its nearest Ge (at first 2.23 Å away) moves about 0.05 Å inwards, and its 3 nearest Mg (at first 2.62 to 2.66 Å away) move about 0.3 Å outwards. At a charge of 0, its nearest Ge (at first 2.23 Å away) moves about 0.45 Å inwards, and its 3 nearest Mg (at first 2.62 to 2.66 Å away) move about 0.25 Å outwards.", "No run was made at a negative charge, since the search stops where PBEsol shows no level of the defect's own for more electrons, so such a state isn't ruled out.", "The study in r²SCAN has these doubts, which the hybrid hasn't tested. A separate search, for the crystal's doping limits, found this defect lower, with a formation energy at the valence-band top of 7.77 eV at a charge of −2 and 11.56 eV at −3, though perhaps on another site. So a stable charge or a level may be missing or wrong here.", "The charge +1 is stable by only 0.06 eV, which is within this method's error, so it may not be stable at all."]}, "run_times": {"this_property": ["Our DFT code, r²SCAN DFPT permittivity and Born charges with their ground state (28 atoms, 36 k-points, further k-points of its own for the field's response): 74 s on 16 vCPUs (AMD EPYC).", "Our DFT code, RPA@r²SCAN dielectric matrix at one q-point with its ground state (28 atoms, 2 k-points, 2,406 empty bands, 100 eV screening cutoff): 3.1 min on 16 vCPUs (AMD EPYC).", "Our DFT code, DD-RSH-CAM single point (28 atoms, 18 k-points): 94 s on 32 vCPUs (AMD EPYC).", "Our DFT code, DD-RSH-CAM's screened stand-in single point with band energies (28 atoms, 18 k-points, bands at 1 k-point): 2.2 min on 32 vCPUs (AMD EPYC).", "Our DFT code, r²SCAN single point (28 atoms, 18 k-points): 12 s on 4 vCPUs (AMD EPYC).", "Our DFT code, HSE06 single point with band energies (28 atoms, 18 k-points, bands at 1 k-point): 98 s on 32 vCPUs (AMD EPYC).", "Our DFT code, r²SCAN single point with band energies (28 atoms, 32 k-points, bands at 4 k-points): 22 s on 4 vCPUs (AMD EPYC).", "Our DFT code, r²SCAN DFPT Γ-point phonons, permittivity and Born charges with their ground state (28 atoms, 36 k-points, further k-points of its own for the field's response): 2.9 min on 16 vCPUs (AMD EPYC).", "pydefect, finite-size charge corrections, 10 runs: 2 to 3 s each on 4 vCPUs, summing to 21 s.", "Its runs, timed or not, include those on the perfect crystal, and the semilocal search for the defect's structures."]}}